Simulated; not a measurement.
{"formula": "Cu3Au6Zn2", "space_group": "P-1", "property": "electric field gradients and quadrupole couplings", "method": {"name": "r²SCAN", "program": "dft", "known_error": "These runs use's own PAW data, which differ from the ground state's."}, "notes": ["The gradients are for atoms at rest. Vzz is the tensor's principal value of largest size. A coupling is the size of eQVzz/h, for the isotope's tabulated quadrupole moment Q (Stone, IAEA, INDC(NDS)-0833, 2021). A site's number counts its element's sites in the structure's order.", "Spin–orbit coupling is left out, which can move the gradients at and beside Au. In our tests it moved some heavy elements' by next to nothing, and Bi's in Bi₂Se₃ by over half."], "caution": "Some of these results are doubtful; see the notes after them.", "values": {"sites": {"Cu1": {"Vzz_1e21_V_per_m2": 2.54, "asymmetry": 0.54, "isotope": "63Cu", "quadrupole_coupling_size_MHz": 13.5, "highest_NQR_line_MHz": 7.08}, "Cu2": {"Vzz_1e21_V_per_m2": 1.35, "asymmetry": 0.53, "isotope": "63Cu", "quadrupole_coupling_size_MHz": 7.2, "highest_NQR_line_MHz": 3.76}, "Au1": {"Vzz_1e21_V_per_m2": 5.45, "asymmetry": 0.81, "Vzz_axis": "towards a neighbouring Au", "isotope": "197Au", "quadrupole_coupling_size_MHz": 72.1, "highest_NQR_line_MHz": 39.8}, "Au2": {"Vzz_1e21_V_per_m2": 9.06, "asymmetry": 0.29, "Vzz_axis": "at 46° to its shortest bond (to Zn)", "isotope": "197Au", "quadrupole_coupling_size_MHz": 120, "highest_NQR_line_MHz": 60.8}, "Au3": {"Vzz_1e21_V_per_m2": 6.39, "asymmetry": 0.52, "Vzz_axis": "at 68° to its shortest bond (to Cu)", "isotope": "197Au", "quadrupole_coupling_size_MHz": 84.5, "highest_NQR_line_MHz": 44.1}, "Zn": {"Vzz_1e21_V_per_m2": 1.53, "asymmetry": 0.23, "isotope": "67Zn", "quadrupole_coupling_size_MHz": 4.51, "highest_NQR_line_MHz": 1.34}}}, "structure": {"cell": {"a": 4.696, "b": 4.884, "c": 7.543, "alpha": 89.86, "beta": 85.47, "gamma": 77}, "sites": [["Cu", "1a", 0, 0, 0], ["Cu", "2i", 0.1078, 0.8468, 0.6329], ["Au", "2i", 0.2572, 0.4791, 0.8938], ["Au", "2i", 0.3255, 0.2957, 0.5342], ["Au", "2i", 0.427, 0.0931, 0.1822], ["Zn", "2i", 0.1884, 0.655, 0.2681]], "relaxed_in": "r²SCAN", "starting_structure": "a calculated one from the Alexandria database"}, "ground_state": {"method": "r²SCAN", "program": "dft", "energy_above_hull_meV_per_atom": 24, "magnetic_order": "none"}, "notes_on_the_results": {"notes": ["At Au1, a coarser mesh of k-points changes the gradient by 6%.", "At Au3, a coarser mesh of k-points changes the gradient by 7%.", "By Löwdin's projections in the DFT code, Au1's d orbitals hold 9.78 electrons, and dxy + dx²−y² − (dxz + dyz)/2 − dz² is 0.00, with z along the axis of Vzz; Au2's d orbitals hold 9.77 electrons, and dxy + dx²−y² − (dxz + dyz)/2 − dz² is −0.02, with z along the axis of Vzz; Au3's d orbitals hold 9.77 electrons, and dxy + dx²−y² − (dxz + dyz)/2 − dz² is −0.02, with z along the axis of Vzz. These counts move charge from anions to cations, so they compare only between sites with like neighbours, and to about 0.03 electron. A positive imbalance makes Vzz more positive, but uneven p orbitals, which aren't counted, often outweigh it.", "The gradient at Au1, Au2 and Au3 is less sure than the known error says. Those of linear gold(I) were 11 to 38% too small, and those of square-planar gold(III) up to 1.9 mm/s off, most of all where the measured one is near zero.", "At Cu1, Cu2 and Zn, a coarser mesh of k-points may change the gradient by up to a quarter, or by 0.04 × 10²¹ V/m² where it is small.", "Where the asymmetry is near 1, Vzz's sign and axis say little."]}, "run_times": {"this_property": ["r²SCAN single point with electric field gradients (11 atoms, 1,188 k-points): 88 s on 16 vCPUs (Intel Xeon).", "r²SCAN single point with electric field gradients on a coarser k-mesh as a check (11 atoms, 540 k-points): 2.7 min on 4 vCPUs (Intel Xeon).", "r²SCAN single point (11 atoms, 540 k-points): 50 s on 16 vCPUs (AMD EPYC).", "Together these used 48 vCPU-minutes."]}}